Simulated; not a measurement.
{"what": "the F 1s, C 1s and O 1s XPS lines at a defect", "defect": "a dangling bond on C, backed by three Si", "passivant": "F", "place": "1.0 Å into the 4H-SiC from interface 2, the C face, (000-1), of 4H-SiC under nitrided SiO₂", "stack": "nitrided SiO₂ on the polar faces of 4H-SiC", "series": ["XPS lines: F on the dangling bonds in a stack of nitrided SiO₂ on the polar faces of 4H-SiC"], "model": "The clean cell has 283 atoms and is 11.1 × 11.1 Å in the plane. It repeats 15 Å of 4H-SiC and 12 Å of amorphous SiO₂, with no vacuum. In the plane the 4H-SiC has r²SCAN's lattice constant (a = 3.078 Å). The film is one small, fully bonded network of about 2.3 g/cm³, which stands in for the glass. It has five N atoms near interface 1, but its band edges and permittivity are taken as the pure oxide's. Interface 1 has six Si–O and five Si–N bonds to the film, with one C adatom on three Si. Interface 2 has three C–Si and three C–O bonds to the film, with eight threefold N atoms in place of C. The cell is one of 48 networks that were annealed by switching bonds under a model of springs, with three H atoms on chosen sorts of site. The learned potential PET-MAD relaxed the lowest, and r²SCAN chose among eight for a low energy, a clean gap, a small field in the channel and a usual density. The cell was aged until 47 anneals and pushes with PET-MAD proposed nothing that r²SCAN put 0.01 eV lower. r²SCAN then relaxed its atoms and its period. A real interface has many local structures, and this is only one.", "method": "XPS binding energies by ΔSCF in VASP 6.6.1, with plane waves to 420 eV and PAW potentials, in the screened hybrid HSE06, the meta-GGA r²SCAN and the GGA PBEsol, each self-consistent. A binding energy is the total energy with one core electron taken from one atom, less the ground state's, with the atoms held. The valence electrons relax about the hole. The hole is spherical and has no spin, and the other core electrons are frozen, so there are no multiplets, spin–orbit splittings, satellites or widths. The structures were relaxed beforehand in our DFT code's HSE06. The runs have the one k-point (¼, ¼, ¼). The electron leaves the cell, and the hole's periodic images are removed by this study's own solution of Komsa and Pasquarello's model, with the layers' calculated optical permittivities. That leaves a lone hole at its nearest interface, with the thick layer on each side going on for ever, and with any layer of under 8.5 Å between them as it is. No layer has free carriers. The defect has the lowest form that a search found near its site, from starts that were built by rule or proposed by learned potentials. It's named as it was built, and its bonds show what it became. Only a few of the added and near atoms have a hole. Most near ones were picked for a bond to an added atom or for the largest change of their potential in our DFT code, so they aren't typical. Each charge has the spin that a search for lower electronic states found in our DFT code, and keeps it with the hole. Of the charges that stayed at the defect, those given are up to three that HSE06 has lowest as the Fermi level crosses the gap of 4H-SiC, with the one at its top, and the neutral one of a bare O vacancy. None under −4 was tried, and those over +4 only for some impurities and added protons. The defect's own images are removed by that model too, with static permittivities, and its cell is lined up with the clean stack at the far atoms. The PAW files are C, F, H, N, O and Si_GW. VASP's warning from BRMIX comes once, as a charged cell's run starts from neutral atoms' densities, and is harmless there. Where mixing didn't settle, a run went on by direct minimisation, and any error from FEXCP is that first try's.", "known_errors": "Against measurements, this study's HSE06 values (r²SCAN's at metals) were off on average by 0.32 eV (28.4%) in 55 shifts of atoms at interfaces or defects (with the right sign in 50 of the 51 of 0.3 eV or more), 0.33 eV (12.1%) in 16 shifts between layers (with the right sign in 16 of the 16 of 0.3 eV or more) and 0.42 eV (42% of a typical shift of 1 eV) in 38 lines counted from another element's or from a metal's Fermi level. Our marks are 25% with nine right signs in ten for each of the first two groups, and 0.5 eV for the third. By those, the first misses. Without GeO₂'s values, whose miss led us to change Ge's PAW file, the first group was 0.29 eV (26.6%) off, and the first misses. 49 more measured values have no calculated one. A measured peak's assignment to a bonding is itself often inferred, and some were measured on another shell, as Ga's and Ge's 3d. Of the shifts in the first two groups, O's 12 were 0.50 eV (32.1%) off. As a test of the frozen core, HSE06's shifts between gas molecules were set against all-electron ΔSCF in PySCF: F 1s was, on average over 9 shifts, 0.05 eV (3%) off, mostly too large; C 1s was, on average over 6 shifts, 0.09 eV (2%) off, mostly too large; O 1s was, on average over 15 shifts, 0.02 eV (1%) off. In r²SCAN, a cell of twice the area moved six shifts in three clean stacks by up to 0.04 eV (4% of a shift of 1 eV), and a 4 × 4 mesh of k-points by up to 0.01. A shift between two layers includes this model's interface dipole. Its error can only be judged from the band offsets, which have the functional's own error too. Over this study's defects the size checks average 0.02, 0.03 and 0.07 eV at charges 0, ±1 and ±2 (about 9, 3 and 6% of the initial-state changes), though far-reaching forms have none. At ±3 and ±4, where few have one, the correction for the defect's images averages 0.4 eV (25%). No higher charge has one, so those are the least sure. ", "conventions": "A shift is positive where the binding energy is higher, and counts from a layer's mean line in the clean stack: C 1s from that of the 4H-SiC and O 1s from that of the amorphous SiO₂. A mean line is that of the layer's regular inner atoms, with their mean initial state and the mean screening of up to three of them. A shift's initial-state part is that of the core's Kohn–Sham level in the ground state, and its final-state part is the rest, which comes from how the hole is screened. Each binding energy is calculated as a difference from the same line in a gas, and put on an absolute scale by the measured F 1s at 694.23 eV in HF (as given in Huang, J. Chem. Theory Comput., 20, 7990, 2024), C 1s at 290.91 eV in CH₄ (as given in Huang, J. Chem. Theory Comput., 20, 7990, 2024) and O 1s at 539.9 eV in H₂O (as given in Huang, J. Chem. Theory Comput., 20, 7990, 2024). A shift uses no measured value. The valence edge of 4H-SiC is its bulk's, at the layer's middle in the clean stack, in each functional's own bands, and a crystal's includes spin–orbit coupling. Its distance from this cell's last filled level is our DFT code's, with r²SCAN's for PBEsol. A measurement from the Fermi level is higher by that level's height over the edge. An IAO charge is an atom's charge in our DFT code's intrinsic atomic orbitals, in HSE06, without the hole. Atoms keep their numbers in the clean stack. A depth counts from the plane that divides two layers, which an interface's own atoms can lie on either side of. Interface 1 is the Si face, (0001), of 4H-SiC under nitrided SiO₂. Interface 2 is the C face, (000-1), of 4H-SiC under nitrided SiO₂. Added atoms follow the last. A change is an atom's binding energy with the defect, less its own in the clean stack. Places in Å count from the defect's centre, with z across the layers.", "mean_lines_of_the_clean_stack": [{"line": "C 1s", "layer": "4H-SiC", "inner_atoms": 60, "of_which_a_hole_counts_in_the_mean": 1, "shift_eV": "the zero", "C 1s binding energy from the valence edge of 4H-SiC, eV": {"HSE06": 281.51, "r²SCAN": 281.8, "PBEsol": 282.26}, "standard_deviation_of_their_initial_state_shifts_in_PBEsol_eV": 0.09, "slope_of_the_layer's_initial_state_shifts_along_z_in_PBEsol_eV_per_nm": -0.12, "part of the line that is screening by the other layers, in the continuum model, eV": 0.04}, {"line": "O 1s", "layer": "amorphous SiO₂", "inner_atoms": 40, "of_which_a_hole_counts_in_the_mean": 3, "shift_eV": "the zero", "O 1s binding energy from the valence edge of 4H-SiC, eV": {"HSE06": 530.86, "r²SCAN": 531.33, "PBEsol": 531.56}, "standard_deviation_of_their_initial_state_shifts_in_PBEsol_eV": 0.13, "slope_of_the_layer's_initial_state_shifts_along_z_in_PBEsol_eV_per_nm": -0.11, "part of the line that is screening by the other layers, in the continuum model, eV": -0.16}], "the_same_atoms_in_the_clean_stack": [{"atom": "C3", "place": "0.9 Å into the 4H-SiC from interface 2", "bonds_angstrom": {"H184": 1.09, "Si17": 1.87, "Si20": 1.876, "Si18": 1.916}, "iao_charge": -0.97, "C 1s shift, eV": {"HSE06": 0.53, "r²SCAN": 0.56, "PBEsol": 0.49}, "parts_of_PBEsol's_shift_eV": {"initial_state": 0.14, "final_state": 0.35}}, {"atom": "O252", "place": "1.4 Å into the amorphous SiO₂ from interface 2", "bonds_angstrom": {"Si217": 1.617, "Si196": 1.629}, "bond_angles_degrees": [177], "iao_charge": -0.92, "O 1s shift, eV": {"HSE06": -0.37, "r²SCAN": -0.37, "PBEsol": -0.36}, "parts_of_PBEsol's_shift_eV": {"initial_state": 0.11, "final_state": -0.47}}], "with_the_defect": [{"charge": "0", "net_spin_moment_mu_B": 0, "Fermi levels at which our DFT code's HSE06 has it lowest of the charges that stayed at the defect, in eV over the valence edge of 4H-SiC where that layer comes nearest, in a gap of 3.13 eV": [0.0, 3.13], "place": "0.2 Å into the 4H-SiC from interface 2", "new_bonds_angstrom": {"C3–F284": 1.43}, "atoms_with_a_hole": [{"atom": "F284", "which": "added", "place": "0.5 Å into the amorphous SiO₂ from interface 2", "bonds_angstrom": {"C3": 1.427}, "iao_charge": -0.31, "F 1s binding energy from the valence edge of 4H-SiC, eV": {"HSE06": 684.29, "r²SCAN": 684.78, "PBEsol": 685.0}}, {"atom": "C3", "which": "bonded to the added F", "place": "0.9 Å into the 4H-SiC from interface 2", "bonds_angstrom": {"F284": 1.427, "Si20": 1.896, "Si17": 1.897, "Si18": 1.957}, "iao_charge": -0.49, "C 1s shift, eV": {"HSE06": 2.55, "r²SCAN": 2.53, "PBEsol": 2.43}, "parts_of_PBEsol's_shift_eV": {"initial_state": 2.14, "final_state": 0.29}, "change_eV": {"HSE06": 2.02, "r²SCAN": 1.97, "PBEsol": 1.94}, "parts_of_PBEsol's_change_eV": {"initial_state": 1.99, "final_state": -0.05}}, {"atom": "O252", "which": "2.7 Å from the defect's centre", "place": "1.4 Å into the amorphous SiO₂ from interface 2", "bonds_angstrom": {"Si217": 1.606, "Si196": 1.629}, "bond_angles_degrees": [171], "iao_charge": -0.91, "O 1s shift, eV": {"HSE06": -0.57, "r²SCAN": -0.56, "PBEsol": -0.54}, "parts_of_PBEsol's_shift_eV": {"initial_state": -0.11, "final_state": -0.43}, "change_eV": {"HSE06": -0.19, "r²SCAN": -0.18, "PBEsol": -0.18}, "parts_of_PBEsol's_change_eV": {"initial_state": -0.22, "final_state": 0.04}}], "near_atoms_angstrom": {"F284": [0.11, -0.04, -0.7], "C3": [-0.11, 0.04, 0.7], "Si20": [1.63, 0.52, 1.29], "Si17": [-0.6, -1.71, 1.27], "Si18": [-1.53, 1.25, 1.29], "O252": [-2.21, -0.17, -1.55], "O270": [-1.18, 2.46, -0.86], "O275": [1.71, 2.15, -0.87], "Si196": [-1.88, 1.38, -1.9], "N7": [2.85, -0.72, 0.82], "C8": [1.95, 2.3, 0.54], "Si217": [-2.29, -1.73, -1.19], "O257": [-0.96, -2.45, -1.81], "Si203": [0.53, -2.95, -1.35], "O250": [1.76, -2.1, -1.97], "C35": [1.53, 0.56, 3.14], "C32": [-0.61, -1.67, 3.13], "O224": [0.99, -0.27, -3.55], "C33": [-1.46, 1.27, 3.15]}, "PBEsol's initial-state changes of the near atoms' lines, with no hole, eV": {"C3 1s": 1.99, "Si20 2p": 0.05, "Si17 2p": 0.04, "Si18 2p": 0.08, "O252 1s": -0.22, "O270 1s": -0.05, "O275 1s": -0.13, "Si196 2p": -0.07, "N7 1s": 0.04, "C8 1s": 0.04, "Si217 2p": -0.11, "O257 1s": -0.04, "Si203 2p": 0.0, "O250 1s": -0.12, "C35 1s": 0.07, "C32 1s": 0.09, "O224 1s": -0.15, "C33 1s": 0.1}}], "agreement_of_the_functionals_on_the_changes": {"margin": 0.1, "all methods": {"on_each_atom's_sign": {"agree": 2, "disagree": 0}, "on_each_pair's_order": {"agree": 1, "disagree": 0}}, "r²SCAN against HSE06": {"on_each_atom's_sign": {"agree": 2, "disagree": 0}, "on_each_pair's_order": {"agree": 1, "disagree": 0}, "mean_difference": -0.02, "mean_absolute_difference_as_percent_of_the_mean_size": 2.7, "mean_absolute_difference_in_changes_between_atoms_as_percent_of_their_mean_size": 2.7}, "PBEsol against HSE06": {"on_each_atom's_sign": {"agree": 2, "disagree": 0}, "on_each_pair's_order": {"agree": 1, "disagree": 0}, "mean_difference": -0.035, "mean_absolute_difference_as_percent_of_the_mean_size": 4.1, "mean_absolute_difference_in_changes_between_atoms_as_percent_of_their_mean_size": 4.1}}, "median minutes for one hole on 32 CPUs, with each functional starting from the last one's orbitals": {"PBEsol": 3.0, "r²SCAN": 4.0, "HSE06": 20.4}, "run_times": ["single points of the ground state in VASP, in PBEsol, then r²SCAN, then HSE06, 2 runs (283 atoms): 2,027 to 2,586 s each on 32 vCPUs (AMD EPYC).", "single points with a core hole in VASP, in PBEsol, then r²SCAN, then HSE06, 9 runs (283 atoms): 1,162 to 2,068 s each on 32 vCPUs (AMD EPYC)."]}